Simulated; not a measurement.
{"title": "C₃H₈(g) → CH(CH₃)₂* + H*, at two neighbouring atoms of a step's edge (bare C and bare C) on otherwise H-covered 4H-SiC(0001) with bilayer steps", "sort": "dissociative adsorption", "process": "epitaxy on 4H-SiC from the vapour, or its doping, pretreatment or contamination", "equation": "C₃H₈(g) → CH(CH₃)₂* + H*", "surface": "H-covered 4H-SiC(0001) with bilayer steps: the face that ends in Si, with a strip of the top bilayer, four zigzag chains wide, that runs along ⟨11-20⟩ and repeats every eight. The slab is two atomic layers thinner between the strips. The site is at the edge that ends in atoms with one dangling bond each. At the other edge, a top atom of Si is bonded to the lower terrace, and one of C bears two H. The terraces are far narrower than an off-axis wafer's, and only one of the polytype's two sorts of bilayer is on top. Each dangling bond bears H, except at the reacting site. The site is two neighbouring atoms of a step's edge (C and C), which are bare. What it costs to uncover a site isn't counted. In the equation, * marks a group on the surface.", "molecules": ["propane"], "series": [{"series": "dissociative adsorption, as the face changes (reaction: C₃H₈(g) → CH(CH₃)₂* + H*; crystal: 4H-SiC; cover of the other sites: H)", "what_changes": "the face", "here": "(0001) with bilayer steps, at two neighbouring atoms of a step's edge (bare C and bare C)"}, {"series": "dissociative adsorption, as the reaction changes (crystal: 4H-SiC; face: (0001) with bilayer steps; cover of the other sites: H; at two neighbouring atoms of a step's edge (bare C and bare C))", "what_changes": "the reaction", "here": "C₃H₈(g) → CH(CH₃)₂* + H*"}, {"series": "dissociative adsorption, as the site changes (reaction: C₃H₈(g) → CH(CH₃)₂* + H*; crystal: 4H-SiC; face: (0001) with bilayer steps; cover of the other sites: H)", "what_changes": "the site", "here": "at two neighbouring atoms of a step's edge (bare C and bare C)"}], "method": {"slab": "The slab has 6 atomic layers, and was built at the bulk's r²SCAN+rVV10 lattice constants. Its lowest two layers are held, as is the underside's ending of H. The top's reconstruction and cover were chosen, and weren't tested against others. For this record DFT relaxed all but the 96 held atoms of the slab's 222 (Si₈₀C₈₀H₆₂), in a periodic cell of 12.30 by 21.30 Å at 90° (2.62 nm²) that is 22.5 Å high.", "dft": "Plane-wave PAW DFT in our DFT code, with a cutoff of 510 eV (around which the plane waves fade out), the single k-point (0.25, 0.25), Gaussian smearing of 0.02 eV and a dipole correction. Each gas is one molecule in a box, at the same cutoff. Structures were converged on r²SCAN+rVV10's own forces, to 0.03 eV/Å unless a doubt says otherwise, by our optimiser, in which a learned potential only chooses the next point. Each energy is then a single point with a search for lower electronic states, magnetic ones included. The values in HSE06-D3(BJ), rev-vdW-DF2 and RPBE are such single points on r²SCAN+rVV10's structures, and not those methods' own minima or saddles. RPBE has no dispersion term, so can put a state that dispersion binds, as it does a large adsorbed molecule, far too high. The values on a finer k-mesh are single points on the same structures. VASP 6.6.1 repeated r²SCAN+rVV10's single points, with its own PAW datasets and a cutoff of 600 eV.", "search": "Paths were searched with the potential PET-MAD (PET-MAD-S 1.6, learned from r²SCAN without spin), with D3(BJ) added. From 2 choices of reacting atoms it relaxed 112 poses with the bonds half made, tried to climb from 17 of them to saddles, and drove the bonds from 10 other starts, and found 4 paths, repeats included. One of the lowest paths was then tried in DFT. Each saddle has a negative curvature in DFT, and was followed down on both sides. A lower path, or another reaction altogether, may exist. Any barrier between the gas and the path's start wasn't searched for in DFT.", "zero_point_terms": "They are harmonic, from the vibrations of 12 atoms at and around the reacting bonds, with all the others held. Each is for r²SCAN+rVV10's own states, and needn't suit a method whose value is between others. None is given for a value whose free molecule isn't wholly among those atoms.", "warnings": "The optimiser's points go through the program's interface for dynamics, which can warn of a trajectory's energy whenever the search jumps to an unrelated structure. A real change of electronic state at a given structure shows against its single point, and is then listed as a doubt."}, "known_errors": ["This sort of step missed our check against measurements. Against 3 measured activation energies of hydrides' and HCl's sticking on Si(001) and Ge(001), with zero-point terms added and the lowest of our mechanisms for each, r²SCAN+rVV10 was off by 0.33 eV on average (98% of their mean size), and too low in each. On the same structures the error was 0.26 eV (77%) in HSE06-D3(BJ), 0.21 eV (62%) in rev-vdW-DF2, 0.19 eV (57%) in RPBE. An apparent activation energy of sticking is only a rough measure of the saddle's energy from the gas.", "In 94 random steps of this kind, a second search with two to four times the tries found a path more than 0.1 eV lower, or one with no barrier, in 6, where barriers averaged 1.0 eV. Six slower ones hadn't ended, and neither search can find a mechanism that wasn't among its routes.", "On our structures, mostly of non-metals, VASP's single points repeated 133 of r²SCAN+rVV10's barriers to 0.008 eV on average (1% of their mean size), and 159 reaction energies to 0.012 eV (1%). A finer k-mesh moved such values by under 0.01 eV on average (under 1%), and by 0.17 eV at most.", "Energies are electronic ones, extrapolated to no smearing, with no zero-point, thermal or entropy terms and no spin–orbit coupling. They hold for this slab and coverage, and the slab's size wasn't varied for this case."], "doubts": ["Some of these results are doubtful; see the notes after them."], "reacting_bonds": {"site_and_mechanism": "CH(CH₃)₂ goes to a surface C atom and H to the other", "bonds_to_form": ["C223–C30", "H232–C31"], "bonds_to_break": ["C223–H232"]}, "outcome": "One saddle was found on the path.", "values": [{"quantity": "barrier, for a part of the step", "definition": "The energy of the saddle less that of the path's start.", "eV": {"r²SCAN+rVV10": 0.58, "HSE06-D3(BJ)": 0.6, "rev-vdW-DF2": 0.54, "RPBE": 0.88, "r²SCAN+rVV10 on a finer k-mesh": 0.58, "r²SCAN+rVV10 in VASP": 0.58}, "agreement": "The slab's 3 methods with dispersion span 0.06 eV, or 10% of r²SCAN+rVV10's value.", "zero_point_term_to_add_eV": {"r²SCAN+rVV10": -0.17}}, {"quantity": "saddle's energy from the gas, for a part of the step", "definition": "The energy of the saddle less that of the reactants apart. It's negative where the saddle lies below the gas's level.", "eV": {"r²SCAN+rVV10": 0.32, "HSE06-D3(BJ)": 0.26, "rev-vdW-DF2": 0.27, "RPBE": 1.03, "r²SCAN+rVV10 on a finer k-mesh": 0.32, "r²SCAN+rVV10 in VASP": 0.31}, "agreement": "The slab's 3 methods with dispersion agree on the sign, and span 0.06 eV, or 19% of r²SCAN+rVV10's value. RPBE, without dispersion, has the same sign as r²SCAN+rVV10."}, {"quantity": "reverse barrier, for a part of the step", "definition": "The energy of the saddle less that of the path's end.", "eV": {"r²SCAN+rVV10": 2.31, "HSE06-D3(BJ)": 2.6, "rev-vdW-DF2": 2.45, "RPBE": 2.1, "r²SCAN+rVV10 on a finer k-mesh": 2.31, "r²SCAN+rVV10 in VASP": 2.3}, "agreement": "The slab's 3 methods with dispersion span 0.29 eV, or 13% of r²SCAN+rVV10's value.", "zero_point_term_to_add_eV": {"r²SCAN+rVV10": -0.19}}, {"quantity": "largest rise", "definition": "Each method's own largest rise from one state to a later one, between the reactants and the products, among the states that it calculated. In r²SCAN+rVV10 it's from the path's start to the saddle.", "eV": {"r²SCAN+rVV10": 0.58, "HSE06-D3(BJ)": 0.6, "rev-vdW-DF2": 0.54, "RPBE": 1.03, "r²SCAN+rVV10 on a finer k-mesh": 0.58, "r²SCAN+rVV10 in VASP": 0.58}, "agreement": "The slab's 3 methods with dispersion span 0.06 eV, or 10% of r²SCAN+rVV10's value.", "zero_point_term_to_add_eV": {"r²SCAN+rVV10": -0.17}}, {"quantity": "adsorption energy", "definition": "The energy of the path's start less that of the reactants apart. It's negative where the gas binds, before it reacts. Only places near the reacting sites were searched.", "eV": {"r²SCAN+rVV10": -0.26, "HSE06-D3(BJ)": -0.33, "rev-vdW-DF2": -0.27, "RPBE": 0.16, "r²SCAN+rVV10 on a finer k-mesh": -0.26, "r²SCAN+rVV10 in VASP": -0.27}, "agreement": "The slab's 3 methods with dispersion agree on the sign, and span 0.07 eV, or 27% of r²SCAN+rVV10's value. RPBE, without dispersion, has the opposite sign to r²SCAN+rVV10."}, {"quantity": "reaction energy", "definition": "The energy of the path's end less that of the reactants apart. It's negative where the step releases energy. The product is the minimum in which this path ends, and may not be the lowest.", "eV": {"r²SCAN+rVV10": -1.98, "HSE06-D3(BJ)": -2.33, "rev-vdW-DF2": -2.19, "RPBE": -1.07, "r²SCAN+rVV10 on a finer k-mesh": -1.98, "r²SCAN+rVV10 in VASP": -1.99}, "agreement": "The slab's 3 methods with dispersion agree on the sign, and span 0.35 eV, or 18% of r²SCAN+rVV10's value. RPBE, without dispersion, has the same sign as r²SCAN+rVV10."}, {"quantity": "reaction energy to the lowest product found", "definition": "The same equation's energy, to the lowest product of a separate search over sites and conformers, which a learned potential proposed and DFT relaxed. No path to that product was calculated. This case's series take this value. Its route or site, before it relaxed: CH(CH₃)₂ goes to a surface C atom and H to the other. In it C30 is bonded to H232, Si14, Si46 and Si15; C31 is bonded to C223, Si15, Si16 and Si47; C223 is bonded to H233, C228, C224 and C31; H232 is bonded to C30.", "eV": {"r²SCAN+rVV10": -2.36, "HSE06-D3(BJ)": -2.72, "rev-vdW-DF2": -2.55, "RPBE": -1.38, "r²SCAN+rVV10 on a finer k-mesh": -2.36, "r²SCAN+rVV10 in VASP": -2.38}, "agreement": "The slab's 3 methods with dispersion agree on the sign, and span 0.36 eV, or 15% of r²SCAN+rVV10's value. RPBE, without dispersion, has the same sign as r²SCAN+rVV10."}], "notes": ["Where two minima follow each other on the path, the saddle between them wasn't located. They can differ in conformation or in bonding.", "No rate is given, since the barrier or the vibrations that were calculated don't support one."], "states": {"about": "All of these are r²SCAN+rVV10's, unless a key names another method. An atom's number is its place in the cell, and a bonded neighbour is any atom within about 1.3 times the sum of the covalent radii, which at a saddle can be a mere contact. Energies count from the surface before the step, with any arriving gas far away. An imaginary wavenumber is from DFT's curvature along a direction that the optimiser's model gave, so its size is a lower limit. Stiff vibrations are the harmonic ones above 1300 cm⁻¹, of the atoms around the reacting bonds alone. Bader's charges are left out where their basins were doubtful, and on a slab with covalent bonds between like atoms, where their signs can mislead. Löwdin's are on another scale, and are too positive by the electrons that their orbitals miss, as their mean shows. Atoms' moments are Hirshfeld's. A slab's gap and edges are those of the whole thin slab at its k-points, surface states and underside included, so they aren't the material's own. Those points omit Γ, so they can overstate even the slab's gap, and serve only to compare states. Where a molecule has no bound empty level, its LUMO is a state of its box. The dipole is the whole cell's, and is positive where its positive end is on top.", "in_order": [{"state": "the surface before the step", "is": "a minimum", "bonded_neighbours_Å": {"C30": "Si15 1.84, Si14 1.85, Si46 1.85", "C31": "Si15 1.84, Si16 1.85, Si47 1.85"}, "loewdin_charges_e": {"C30": -0.78, "C31": -0.78, "mean of all atoms": 0.04}, "moments_muB": {"cell": 2.0, "C31": 0.61, "C30": 0.61, "Si15": 0.11}, "gap_eV": {"r²SCAN+rVV10": 1.62, "HSE06-D3(BJ)": 2.3}, "band_edges_from_the_vacuum_eV": {"r²SCAN+rVV10": {"highest_filled": -5.94, "lowest_empty": -4.33}, "HSE06-D3(BJ)": {"highest_filled": -6.32, "lowest_empty": -4.02}}, "dipole_e_Å": -2.42}, {"state": "the arriving gas", "is": "a molecule of C₃H₈", "lengths_Å": {"C223–H232": 1.09}, "stiff_vibrations_per_cm": [1319, 1359, 1495, 3012, 3046], "bonded_neighbours_Å": {"C223": "H232 1.09, H233 1.09, C228 1.52, C224 1.52", "H232": "C223 1.09"}, "loewdin_charges_e": {"C223": -0.24, "H232": 0.18, "mean of all atoms": 0.03}, "homo_lumo_gap_eV": {"r²SCAN+rVV10": 7.92, "HSE06-D3(BJ)": 8.3}}, {"state": "the path's start", "is": "a minimum", "energy_eV": -0.26, "lengths_Å": {"C223–C30": 4.49, "H232–C31": 2.5, "C223–H232": 1.1}, "stiff_vibrations_per_cm": [1311, 1350, 1481, 2965, 3018], "bonded_neighbours_Å": {"C30": "Si15 1.84, Si14 1.85, Si46 1.85", "C31": "Si15 1.84, Si16 1.84, Si47 1.85", "C223": "H233 1.10, H232 1.10, C228 1.52, C224 1.52", "H232": "C223 1.10"}, "loewdin_charges_e": {"C30": -0.78, "C31": -0.78, "C223": -0.23, "H232": 0.15, "mean of all atoms": 0.04}, "moments_muB": {"cell": 2.0, "C30": 0.61, "C31": 0.59}, "gap_eV": {"r²SCAN+rVV10": 1.62, "HSE06-D3(BJ)": 2.3}, "dipole_e_Å": -2.4}, {"state": "the saddle", "is": "a saddle", "energy_eV": 0.32, "lengths_Å": {"C223–C30": 4.0, "H232–C31": 1.41, "C223–H232": 1.39}, "angles_deg": {"H232–C223–C30": 56, "C223–H232–C31": 161}, "imaginary_wavenumber_per_cm": 1610, "stiff_vibrations_per_cm": [1303, 1360, 3037], "bonded_neighbours_Å": {"C30": "Si14 1.85, Si46 1.85, Si15 1.85", "C31": "Si15 1.86, Si16 1.86, Si47 1.89", "C223": "H233 1.09, H232 1.39, C228 1.50, C224 1.50", "H232": "C223 1.39"}, "loewdin_charges_e": {"C30": -0.78, "C31": -0.87, "C223": -0.14, "H232": 0.17, "mean of all atoms": 0.04}, "moments_muB": {"cell": 2.0, "C30": 0.6, "C223": 0.35, "C31": 0.3}, "gap_eV": {"r²SCAN+rVV10": 0.99, "HSE06-D3(BJ)": 1.72}, "dipole_e_Å": -2.21}, {"state": "intermediate 1", "is": "a minimum", "energy_eV": -0.4, "lengths_Å": {"C223–C30": 4.21, "H232–C31": 1.1, "C223–H232": 2.71}, "stiff_vibrations_per_cm": [1385, 2995, 3144], "bonded_neighbours_Å": {"C30": "Si14 1.85, Si15 1.85, Si46 1.85", "C31": "H232 1.10, Si15 1.87, Si16 1.87, Si47 1.88", "C223": "H233 1.09, C228 1.48, C224 1.48", "H232": "C31 1.10"}, "loewdin_charges_e": {"C30": -0.78, "C31": -0.94, "C223": -0.1, "H232": 0.21, "mean of all atoms": 0.04}, "moments_muB": {"cell": 0.0, "C223": 0.64, "C30": -0.6}, "gap_eV": {"r²SCAN+rVV10": 0.59, "HSE06-D3(BJ)": 1.35}, "dipole_e_Å": -2.31}, {"state": "the path's end", "is": "a minimum", "energy_eV": -1.98, "lengths_Å": {"C223–C30": 1.66, "H232–C31": 1.09, "C223–H232": 3.21}, "stiff_vibrations_per_cm": [1348, 1407, 3001, 3075], "bonded_neighbours_Å": {"C30": "C223 1.66, Si15 1.89, Si14 1.90, Si46 2.00", "C31": "H232 1.09, Si16 1.87, Si47 1.87, Si15 1.88", "C223": "H233 1.09, C228 1.53, C224 1.54, C30 1.66", "H232": "C31 1.09"}, "loewdin_charges_e": {"C30": -0.73, "C31": -0.94, "C223": -0.07, "H232": 0.2, "mean of all atoms": 0.04}, "gap_eV": {"r²SCAN+rVV10": 3.36, "HSE06-D3(BJ)": 3.98}, "dipole_e_Å": -2.25}]}, "structures": {"about": "Positions in Å of the reacting groups and the atoms that hold them, with the vacuum along +z. The slab is periodic in its plane, so two bonded atoms may be printed a cell apart. The minima and saddles are r²SCAN+rVV10's.", "the path's start": "Si14 3.06 8.78 12.76; Si15 6.15 8.79 12.77; Si16 9.24 8.78 12.76; C30 4.61 9.50 12.06; C31 7.69 9.50 12.06; Si46 4.61 9.75 10.23; Si47 7.69 9.75 10.23; C223 7.38 11.93 14.62; C224 7.91 11.24 15.87; H225 7.56 10.21 15.95; H226 9.01 11.21 15.86; H227 7.60 11.77 16.77; C228 7.86 13.37 14.50; H229 7.47 13.85 13.60; H230 7.56 13.96 15.36; H231 8.96 13.41 14.44; H232 7.68 11.37 13.73; H233 6.28 11.91 14.63", "the saddle": "Si14 3.06 8.78 12.76; Si15 6.16 8.76 12.76; Si16 9.23 8.76 12.75; C30 4.61 9.49 12.06; C31 7.69 9.63 12.16; Si46 4.61 9.75 10.23; Si47 7.69 9.77 10.28; C223 7.36 11.57 14.10; C224 7.86 10.88 15.34; H225 7.50 9.86 15.44; H226 8.95 10.87 15.37; H227 7.52 11.44 16.22; C228 7.92 12.95 13.91; H229 7.58 13.42 12.99; H230 7.59 13.59 14.74; H231 9.01 12.95 13.93; H232 7.64 10.75 13.01; H233 6.27 11.53 13.99", "the path's end": "Si14 3.07 8.74 12.77; Si15 6.18 8.70 12.76; Si16 9.23 8.75 12.74; C30 4.64 9.73 12.36; C31 7.70 9.59 12.10; Si46 4.62 9.81 10.36; Si47 7.69 9.73 10.24; C223 4.71 10.77 13.65; C224 6.04 11.39 14.11; H225 6.82 10.66 14.33; H226 6.44 12.13 13.42; H227 5.84 11.91 15.05; C228 3.68 11.90 13.81; H229 2.67 11.63 13.52; H230 3.65 12.16 14.87; H231 3.97 12.80 13.27; H232 7.70 10.61 12.49; H233 4.47 10.07 14.45"}, "notes_on_the_results": {"doubts": ["The total spin changes between the saddle and intermediate 1. The crossing between the spin states wasn't calculated, and may lie higher or slow the step."]}, "run_times": ["relaxations with the learned potential PET-MAD and D3(BJ) (222 atoms): 36 s on 8 vCPUs (Intel Xeon).", "r²SCAN+rVV10 relaxation in our DFT code, with the learned potential PET-MAD choosing the steps, 8 runs (222 to 233 atoms): 77 to 505 s each on 16 vCPUs (AMD EPYC).", "r²SCAN+rVV10 single point in our DFT code, with a search for lower electronic states, 12 runs (222 to 233 atoms): 155 to 525 s each on 16 vCPUs (AMD EPYC, Intel Xeon).", "search for the step's paths with the learned potential PET-MAD and D3(BJ) (233 atoms): 6,894 s on 16 vCPUs (Intel Xeon).", "r²SCAN+rVV10 relaxation of a molecule in our DFT code, with the learned potential PET-MAD choosing the steps (11 atoms): 15 s on 8 vCPUs (AMD EPYC).", "r²SCAN+rVV10 single point of a molecule in our DFT code, with a search for lower electronic states, 2 runs (11 atoms): 20 to 30 s each on 8 vCPUs (AMD EPYC).", "r²SCAN+rVV10 search for saddles and their ends in our DFT code, with the learned potential PET-MAD choosing the steps (233 atoms): 6,912 s on 16 vCPUs (AMD EPYC).", "search for the lowest product with the learned potential PET-MAD and D3(BJ) (233 atoms): 846 s on 16 vCPUs (AMD EPYC).", "rev-vdW-DF2 single point in our DFT code, with a search for lower electronic states, 2 runs (222 to 233 atoms): 160 to 195 s each on 16 vCPUs (AMD EPYC, Intel Xeon).", "RPBE single point in our DFT code, with a search for lower electronic states, 2 runs (222 to 233 atoms): 75 to 178 s each on 16 vCPUs (AMD EPYC).", "HSE06-D3(BJ) single point in our DFT code, with a search for lower electronic states (233 atoms): 43 s on one H100.", "ωB97M-V single point in our DFT code, with a search for lower electronic states (233 atoms): 99 s on one H100.", "r²SCAN+rVV10 single point in our DFT code, with a search for lower electronic states (233 atoms): 1,012 s on 32 vCPUs (Intel Xeon Platinum 8259CL).", "rev-vdW-DF2 single point of a molecule in our DFT code, with a search for lower electronic states (11 atoms): 13 s on 8 vCPUs (AMD EPYC).", "RPBE single point of a molecule in our DFT code, with a search for lower electronic states (11 atoms): 7 s on 8 vCPUs (AMD EPYC).", "HSE06-D3(BJ) single point of a molecule in our DFT code, with a search for lower electronic states (11 atoms): 15 s on 8 vCPUs (AMD EPYC).", "HSE06-D3(BJ) single point in our DFT code, with a search for lower electronic states (222 atoms): 53 s on one H200.", "r²SCAN+rVV10 single point in our DFT code, with a search for lower electronic states (222 atoms): 745 s on 60 vCPUs (Intel Xeon).", "rev-vdW-DF2 single points on 4 structures in our DFT code, with a search for lower electronic states (233 atoms): 1,154 s on 16 vCPUs (AMD EPYC).", "RPBE single points on 4 structures in our DFT code, with a search for lower electronic states (233 atoms): 789 s on 16 vCPUs (AMD EPYC).", "HSE06-D3(BJ) single points on 4 structures in our DFT code, with a search for lower electronic states (233 atoms): 117 s on one H100.", "r²SCAN+rVV10 single points on 4 structures in our DFT code, with a search for lower electronic states (233 atoms): 2,900 s on 60 vCPUs (Intel Xeon).", "r²SCAN+rVV10 force constants by finite differences in our DFT code, 5 runs (222 to 233 atoms): 1,487 to 3,153 s each on 16 vCPUs (AMD EPYC).", "r²SCAN+rVV10 force constants by finite differences in our DFT code (11 atoms): 82 s on 8 vCPUs (AMD EPYC)."]}